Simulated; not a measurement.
{"subject": "MgZnO₂ with Al on 12.5% of the Zn sites (2.6×10²¹ cm⁻³)", "series": ["Dopants on 12.5% of the Zn sites of MgZnO₂ (2.6×10²¹ cm⁻³)", "Al on Zn in MgZnO₂"], "host": {"name": "MgZnO₂", "space_group": "Pmc2_1", "conventional_vectors_ang": {"a": [-3.265, 0.0, 0.0], "b": [0.0, 5.614, 0.0], "c": [0.0, 0.0, -5.153]}, "about": "Its lattice was relaxed beforehand in our DFT code, with r²SCAN. It's an ordered model of an alloy whose real crystals are usually disordered.", "conduction_edge_at": "Γ", "valence_edge_at": "Γ"}, "cell": {"about": "One neutral dopant in a periodic cell with the undoped lattice, so the dopants form an ordered array, all of them substitutional, with no pairs, clusters or compensating defects. It doesn't show whether so much can be dissolved, or how much of it would be active in a real sample. In particular, one neutral dopant can't form a negative DX centre by taking another's electron.", "formula": "Mg8Zn7O16Al", "nearest_dopants_apart_ang": 7.6, "vectors_ang": [[0.0, -5.614, 5.153], [0.0, 5.614, 5.153], [-6.529, 0.0, -5.153]]}, "structure": {"method": "r²SCAN in VASP 6.6.1 (our patched build), on a k-mesh of 4×4×4, shifted off Γ, with our own optimiser. PBEsol first relaxed 6 starts with no symmetry in a cell of 64 atoms: the dopant on its site, with its neighbours moved out or in, with a bond broken in either of two ways, and shaken. r²SCAN then relaxed the lowest few there, each with the symmetry that it nearly had, and the best once more with no symmetry and a bond stretched. The lowest, and up to three others that might be lower at this concentration, were then relaxed in this cell. A form with less symmetry is taken only if it's lower by about 0.03 eV. In r²SCAN, a dopant whose valence differs from the replaced atom's began with a moment, and unless one is given lost it, or was lower without it. A hybrid's own relaxation, which wasn't run, might trap a carrier that this leaves free.", "site": "Zn site, beside 4 O", "point_group": "m", "keeps_the_site's_symmetry": true, "dopant's_move_ang": 0.01, "bonds_ang": ["O 1.790", "O 1.796", "O 1.796", "O 1.796"], "the_replaced_atom's_bonds_ang": ["O 1.972", "O 1.983", "O 1.983", "O 1.991"], "atoms_near_the_dopant_ang": ["Al 0.000 0.000 0.000", "O 0.000 1.715 0.514", "O -1.470 -0.868 0.558", "O 0.000 -0.017 -1.796", "O 1.470 -0.868 0.558", "O 0.000 -0.010 3.152", "Mg -1.630 -0.909 -2.558", "Mg 1.630 -0.909 -2.558", "Mg 1.631 -0.907 2.580", "Mg -1.631 -0.907 2.580", "Zn 0.000 1.891 -2.568", "Zn 0.000 1.872 2.598", "Mg -1.631 2.785 -0.003", "Mg 1.631 2.785 -0.003", "Mg 1.620 -2.817 0.005", "Mg -1.620 -2.817 0.005", "Zn -3.290 0.018 0.001", "Zn 3.290 0.018 0.001", "O 1.614 -2.776 -1.967", "O -1.614 -2.776 -1.967", "O 0.000 -3.737 0.608"]}, "lattice_strain": {"method": "r²SCAN in VASP 6.6.1 (our patched build): the doped cell's stress, less the undoped cell's and corrected for the plane waves' cutoff and the forces left on its atoms, over the host's stiffness. This is the strain that would free the cell, to first order, averaged over the dopant's orientations. It includes the free carriers' own effect. The bands below are at the undoped lattice, and the gap's further change is the undoped host's under this strain, in r²SCAN.", "known_error": "Against measured lattices, for 17 dopants in Si, Ge, diamond, GaAs, GaSb and two oxides, the median error in the strain over the dopants' density was 0.25 Å³, or 9%, with every sign right, which passed our check. In those oxides, Nb's in SrTiO₃ was 1% too large, and Sn's in In₂O₃ 37% too small. It has no layered host.", "mean_linear_strain_percent": 0.05, "by_axis_percent": {"along a": -0.022, "along b": -0.023, "along c": 0.194}, "linear_strain_over_the_dopants'_density_ang3": 0.19, "gap's_further_change_eV": -0.007}, "bands": {"method": "Each method is a self-consistent run in VASP 6.6.1 (our patched build) on the structure above, with a Gaussian smearing of 0.08 eV and no spin–orbit coupling. Our own script unfolds its orbitals by projecting them on the host's Bloch states. A doped cell's band edge is where most of the weight of the host's edge state has gone, so the dopant's own states may lie in the gap beyond it. Where the dopant splits degenerate states, an edge or valley is the mean of those that fold onto one k-point of the cell. Changes are from the same cell with no dopant, and an edge's own shift is against the mean potential at the cores of the host's atoms beyond the dopant's neighbours. A share on an atom is that of the weight within all the atoms' spheres. Carriers count as free where over half of their orbital (or 35%, if that gives a whole number of them) lies on the host's few states nearest the edge, or nearly all on its nearest dozen, and the edge itself holds some. Two filled orbitals that share one such state evenly count as one. The plane waves reach 430 eV, with the PAW files Al_GW, Mg_GW, O_GW and Zn_GW. The undoped host's Fermi surface for that many carriers comes from fine k-meshes of its primitive cell, in the same method, at 0 K, and gives the rigid bands' values. The unfolded band's shift and slope at one pair of k-points then give the values with the dopant, and those with the same carriers in a uniform background in its place. Those points lie away from the array's Bragg planes, on HSE06's surface for the nearest of 0.5, 1, 2 or 3 carriers in the cell. An ordered array also slows an orbital just by mixing in the host's states that it folds nearby, as a random alloy wouldn't. So the slope is divided by that which the same mixture of up to 14 of the nearest would have in the rigid bands. The Fermi level and the edges keep the array's repulsion between those states, except among nearly level ones, whose mean is taken. The optical mass is ne²/ε₀ωp², with ωp unscreened, so a measured plasma edge lies lower by about √ε∞. It has no enhancement by phonons. None of these functionals has the carriers' dynamical screening, which narrows a real doped crystal's gap, and only the hybrid has part of their exchange. The absorption edge is the lowest vertical transition that the carriers don't block, whether or not it's allowed, with no excitons or band tails. The band that holds no carriers is taken to shift as its edge does. The array folds host states near the conduction edge onto each other, and the dopant's self-consistent potential mixes them. The scattering potential is the root-mean-square matrix element between those that first become nearly level, about 1.88 eV from the edge and 0.96 Å⁻¹ apart, times the cell's volume. Where a second band is nearly level at the same wavevector, the mean includes the element with it too, which may be zero by symmetry. In the Born approximation the rate of scattering between them goes as its square. It isn't a mobility, and says nothing of scattering between other states. It's left out where the dopant mixes them strongly with further levels.", "known_error": "The masses missed our check against measured plasma energies: for 10 pairs of host and dopant, HSE06's median error was 32%, and the meta-GGAs' 19 to 34%. In HSE06, Mo in In₂O₃ got no mass, and counts as a miss. P in Ge was within 1%, Sn in In₂O₃ about 10% too light, C in GaAs 45% too heavy, and Nb in SrTiO₃ 65% too light. Two labs' masses for Al in ZnO themselves differ by a factor of 1.8. The rise of the absorption edge, or of the Fermi level over the valence edge, missed our check: for 10 donors in oxides and GaN, HSE06's was always above the measured one, by a median of 0.24 eV, or 82%, and the meta-GGAs' by 0.23 to 0.29 eV. It had the right order in 39 of the 41 pairs of one lab's samples that differ by over 0.05 eV. The gap's narrowing by carriers missed our check: for Si in β-Ga₂O₃ and Zn in GaAs, HSE06 gave only about 12% of that inferred from measurements, and the meta-GGAs about 5%. In our tests on F in ZnO and Al in Si, a cutoff of 620 eV with finer grids moved the meta-GGAs' change of gap, Fermi level and mass by at most 1%. For Al in 54 atoms of Si, a finer k-mesh moved HSE06's by 3%, 1% and under 1%. The array's shape matters. For 147 dopants in two shapes of cell, scaled to one concentration, r²SCAN's change of gap differed by a median of 0.012 eV (28% of it), and for one in ten by over 0.04 eV, or more than its own size. Between two shapes of cell, for 120 donors and acceptors in r²SCAN, the dopant's effect on the Fermi level differed by a median of 0.006 eV (2% of its depth), and for one in ten by over 0.04 eV (9%). Its effect on the mass differed by under 4% of the mass for nine in ten.", "HSE06, a screened hybrid": {"k_mesh": "3×3×3, through Γ", "spin": "It was run without spin.", "outcome": "Each dopant gives 1 free electron to the host's conduction band, or 2.6×10²¹ cm⁻³.", "undoped_gap_eV": 3.845, "gap_change_eV": -0.234, "conduction_edge": {"shift_eV": -0.347, "weight_kept_percent": 99, "on_the_dopant_percent": 2.4}, "valence_edge": {"shift_eV": -0.113, "weight_kept_percent": 82, "on_the_dopant_percent": 0.1, "split_between": [{"shift_eV": -0.513, "weight_percent": 11}, {"shift_eV": -0.061, "weight_percent": 72}]}, "free_electrons": {"with_the_dopant": {"fermi_level_above_the_conduction_edge_eV": 1.662, "fermi_level_above_the_valence_edge_eV": 5.273, "absorption_edge's_rise_eV": 1.449, "optical_mass_in_electron_masses": 0.554, "unscreened_plasma_energy_eV": 2.57}, "undoped_in_a_uniform_background": {"gap_change_eV": -0.304, "fermi_level_above_the_conduction_edge_eV": 1.692, "absorption_edge's_rise_eV": 1.409, "optical_mass_in_electron_masses": 0.547, "unscreened_plasma_energy_eV": 2.58}, "undoped_with_rigid_bands": {"fermi_level_above_the_conduction_edge_eV": 1.589, "absorption_edge's_rise_eV": 1.609, "optical_mass_in_electron_masses": 0.575, "optical_mass_by_axis": {"along a": 0.566, "along b": 0.584, "along c": 0.574}, "unscreened_plasma_energy_eV": 2.52, "states_at_the_fermi_level_per_eV_cm3": 3.3e+21}}, "band_at_the_fermi_surface": {"slope_over_the_undoped_band's": 1.04, "with_only_the_seven_nearest_put_down_to_the_array": 1.03, "with_the_array's_own_slowing": 1.03, "weight_kept_percent": 98, "on_the_dopant_percent": 1.6, "mostly_in_its_shell": "s", "on_the_replaced_atom_when_undoped_percent": 3.9}, "scattering_potential_for_electrons_eV_ang3": 19.0}, "r²SCAN, a meta-GGA": {"k_mesh": "6×6×6, shifted off Γ", "spin": "It was run without spin.", "outcome": "Each dopant gives 1 free electron to the host's conduction band, or 2.6×10²¹ cm⁻³.", "undoped_gap_eV": 2.657, "gap_change_eV": -0.002, "conduction_edge": {"shift_eV": -0.095, "weight_kept_percent": 99, "on_the_dopant_percent": 2.3}, "valence_edge": {"shift_eV": -0.093, "weight_kept_percent": 78, "on_the_dopant_percent": 0.1, "split_between": [{"shift_eV": -0.511, "weight_percent": 10}, {"shift_eV": -0.06, "weight_percent": 73}]}, "free_electrons": {"with_the_dopant": {"fermi_level_above_the_conduction_edge_eV": 1.543, "fermi_level_above_the_valence_edge_eV": 4.198, "absorption_edge's_rise_eV": 1.557, "optical_mass_in_electron_masses": 0.607, "unscreened_plasma_energy_eV": 2.45}, "undoped_in_a_uniform_background": {"gap_change_eV": -0.062, "fermi_level_above_the_conduction_edge_eV": 1.576, "absorption_edge's_rise_eV": 1.53, "optical_mass_in_electron_masses": 0.599, "unscreened_plasma_energy_eV": 2.47}, "undoped_with_rigid_bands": {"fermi_level_above_the_conduction_edge_eV": 1.563, "absorption_edge's_rise_eV": 1.579, "optical_mass_in_electron_masses": 0.601, "optical_mass_by_axis": {"along a": 0.591, "along b": 0.612, "along c": 0.599}, "unscreened_plasma_energy_eV": 2.47, "states_at_the_fermi_level_per_eV_cm3": 3.4e+21}, "rigid_bands'_change_with_spin_orbit_coupling": {"fermi_level's_depth_eV": -0.001, "optical_mass_percent": 0}}, "band_at_the_fermi_surface": {"slope_over_the_undoped_band's": 0.99, "with_only_the_seven_nearest_put_down_to_the_array": 0.99, "with_the_array's_own_slowing": 0.98, "weight_kept_percent": 97, "on_the_dopant_percent": 1.5, "mostly_in_its_shell": "s", "on_the_replaced_atom_when_undoped_percent": 3.9}, "scattering_potential_for_electrons_eV_ang3": 21.0}, "TASK, a meta-GGA made for band gaps": {"k_mesh": "6×6×6, shifted off Γ", "spin": "It was run without spin.", "outcome": "Each dopant gives 1 free electron to the host's conduction band, or 2.6×10²¹ cm⁻³.", "undoped_gap_eV": 3.776, "gap_change_eV": -0.101, "conduction_edge": {"shift_eV": -0.187, "weight_kept_percent": 99, "on_the_dopant_percent": 1.9}, "valence_edge": {"shift_eV": -0.085, "weight_kept_percent": 78, "on_the_dopant_percent": 0.1, "split_between": [{"shift_eV": -0.513, "weight_percent": 9}, {"shift_eV": -0.055, "weight_percent": 73}]}, "free_electrons": {"with_the_dopant": {"fermi_level_above_the_conduction_edge_eV": 1.474, "fermi_level_above_the_valence_edge_eV": 5.149, "absorption_edge's_rise_eV": 1.387, "optical_mass_in_electron_masses": 0.603, "unscreened_plasma_energy_eV": 2.46}, "undoped_in_a_uniform_background": {"gap_change_eV": -0.184, "fermi_level_above_the_conduction_edge_eV": 1.511, "absorption_edge's_rise_eV": 1.34, "optical_mass_in_electron_masses": 0.593, "unscreened_plasma_energy_eV": 2.48}, "undoped_with_rigid_bands": {"fermi_level_above_the_conduction_edge_eV": 1.484, "absorption_edge's_rise_eV": 1.498, "optical_mass_in_electron_masses": 0.599, "optical_mass_by_axis": {"along a": 0.585, "along b": 0.621, "along c": 0.593}, "unscreened_plasma_energy_eV": 2.47, "states_at_the_fermi_level_per_eV_cm3": 3.4e+21}}, "band_at_the_fermi_surface": {"slope_over_the_undoped_band's": 0.99, "with_only_the_seven_nearest_put_down_to_the_array": 0.99, "with_the_array's_own_slowing": 0.98, "weight_kept_percent": 97, "on_the_dopant_percent": 1.3, "mostly_in_its_shell": "s", "on_the_replaced_atom_when_undoped_percent": 4.3}, "scattering_potential_for_electrons_eV_ang3": 30.0}, "LAK, a meta-GGA made for gaps and bonding": {"k_mesh": "6×6×6, shifted off Γ", "spin": "It was run without spin.", "outcome": "Each dopant gives 1 free electron to the host's conduction band, or 2.6×10²¹ cm⁻³.", "undoped_gap_eV": 2.852, "gap_change_eV": 0.017, "conduction_edge": {"shift_eV": -0.075, "weight_kept_percent": 99, "on_the_dopant_percent": 2.4}, "valence_edge": {"shift_eV": -0.092, "weight_kept_percent": 78, "on_the_dopant_percent": 0.1, "split_between": [{"shift_eV": -0.5, "weight_percent": 11}, {"shift_eV": -0.055, "weight_percent": 72}]}, "free_electrons": {"with_the_dopant": {"fermi_level_above_the_conduction_edge_eV": 1.531, "fermi_level_above_the_valence_edge_eV": 4.4, "absorption_edge's_rise_eV": 1.561, "optical_mass_in_electron_masses": 0.603, "unscreened_plasma_energy_eV": 2.46}, "undoped_in_a_uniform_background": {"gap_change_eV": -0.029, "fermi_level_above_the_conduction_edge_eV": 1.561, "absorption_edge's_rise_eV": 1.545, "optical_mass_in_electron_masses": 0.595, "unscreened_plasma_energy_eV": 2.48}, "undoped_with_rigid_bands": {"fermi_level_above_the_conduction_edge_eV": 1.553, "absorption_edge's_rise_eV": 1.566, "optical_mass_in_electron_masses": 0.596, "optical_mass_by_axis": {"along a": 0.587, "along b": 0.606, "along c": 0.595}, "unscreened_plasma_energy_eV": 2.47, "states_at_the_fermi_level_per_eV_cm3": 3.4e+21}}, "band_at_the_fermi_surface": {"slope_over_the_undoped_band's": 0.99, "with_only_the_seven_nearest_put_down_to_the_array": 0.99, "with_the_array's_own_slowing": 0.98, "weight_kept_percent": 97, "on_the_dopant_percent": 1.6, "mostly_in_its_shell": "s", "on_the_replaced_atom_when_undoped_percent": 4.0}, "scattering_potential_for_electrons_eV_ang3": 21.0}, "agreement": "The methods agree on the number of free carriers. At the undoped lattice the gap narrows in HSE06 and TASK, and changes by no more than 0.01 eV in r²SCAN, and widens in LAK. Against the rigid bands', the optical mass changes by no more than 8% in HSE06, r²SCAN, TASK and LAK."}, "run_times": ["PBEsol relaxation of a doped cell in VASP, 6 runs (64 atoms): 386 to 624 s each on 8 vCPUs (Intel Xeon).", "r²SCAN relaxation of a doped cell in VASP, 2 runs (64 atoms): 1,592 to 3,457 s each on 32 vCPUs (AMD EPYC, Intel Xeon).", "r²SCAN relaxation of a doped cell in VASP (32 atoms): 809 s on 16 vCPUs (AMD EPYC).", "r²SCAN bands of the doped cell in VASP (32 atoms): 390 s on 32 vCPUs (Intel Xeon).", "r²SCAN stress of the doped cell in VASP (32 atoms): 506 s on 32 vCPUs (Intel Xeon).", "r²SCAN stress of the undoped cell in VASP (32 atoms): 444 s on 32 vCPUs (AMD EPYC).", "r²SCAN bands of the undoped cell in VASP (32 atoms): 404 s on 32 vCPUs (AMD EPYC).", "r²SCAN bands of the undoped cell with carriers in a uniform background in VASP (32 atoms): 374 s on 32 vCPUs (Intel Xeon).", "TASK bands of the doped cell in VASP (32 atoms): 374 s on 32 vCPUs (AMD EPYC).", "TASK bands of the undoped cell in VASP (32 atoms): 360 s on 32 vCPUs (AMD EPYC).", "TASK bands of the undoped cell with carriers in a uniform background in VASP (32 atoms): 343 s on 32 vCPUs (AMD EPYC).", "LAK bands of the doped cell in VASP (32 atoms): 440 s on 32 vCPUs (Intel Xeon).", "LAK bands of the undoped cell in VASP (32 atoms): 574 s on 32 vCPUs (Intel Xeon).", "LAK bands of the undoped cell with carriers in a uniform background in VASP (32 atoms): 384 s on 32 vCPUs (AMD EPYC).", "HSE06 bands of the doped cell in VASP (32 atoms): 2,033 s on 32 vCPUs (AMD EPYC).", "HSE06 bands of the undoped cell in VASP (32 atoms): 1,768 s on 32 vCPUs (Intel Xeon).", "HSE06 bands of the undoped cell with carriers in a uniform background in VASP (32 atoms): 2,366 s on 32 vCPUs (AMD EPYC)."]}